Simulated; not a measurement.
{"formula": "KB3H8", "space_group": "P2_1/m", "property": "point defect", "of": {"defect": "H vacancy", "site": ["H", "4f", 0.329, 0.5741, 0.1034]}, "method": {"name": "r²SCAN supercell at one k-point, searched from several starting structures in PBEsol, corrected for its size, and set against HSE06's band edges", "program": "VASP 6.6.1, with our DFT code for the band edges and the permittivity, and pydefect 0.10.1 for the correction"}, "notes": ["Only the nearest neighbours are listed, so longer bonds may be left out.", "The remaining notes are on the crystal's structure and ground state.", "The gap in r²SCAN is typically 20 to 30% too narrow, by our tests."], "caution": "Some of these results are doubtful; see the notes after them.", "values": {"stable_charges": null, "transition_levels": null, "formation_energy_with_fermi_level_at_valence_band_top_eV": null, "formation_energy_with_fermi_level_in_mid_gap_eV": null}, "structure": {"cell": {"a": 5.204, "b": 8.036, "c": 5.648, "beta": 93.39}, "sites": [["K", "2e", 0.2301, 0.25, 0.3969], ["B", "2e", 0.6265, 0.25, 0.948], ["B", "4f", 0.2097, 0.6383, 0.2683], ["H", "2e", 0.3948, 0.25, 0.9264], ["H", "2e", 0.7154, 0.25, 0.1496], ["H", "4f", -0.0051, 0.5845, 0.2305], ["H", "4f", 0.329, 0.5741, 0.1034], ["H", "4f", 0.3224, 0.5874, 0.4464]], "relaxed_in": "r²SCAN", "starting_structure": "a measured one from the Crystallography Open Database"}, "ground_state": {"method": "r²SCAN", "program": "our DFT code", "energy_above_hull_meV_per_atom": 55, "magnetic_order": "none"}, "notes_on_the_results": {"notes": ["Charges from +3 to −1 were calculated, in a supercell of 96 atoms whose images lie 10.4 Å apart. There, at one mean-value k-point, away from Γ, VASP relaxed 13 defect structures with PBEsol, and then, with r²SCAN, the best at each charge that the defect held. A relaxation stops, often at its first step in the second functional, once it is predicted to gain under 4 meV more in the first or 8 meV in the second, and that gain is counted. One that runs out of steps may have up to 50 meV left. The size correction (after Kumagai and Oba) uses a static permittivity of 4.3 to 6.5 by axis. Of three sites it is on the one that is lowest at a charge of +1, by 0.00 and 0.16 eV in PBEsol. Its other charges were started only there, and on another site its levels may differ. Of the five sites that H has, only three were calculated.", "The band edges are HSE06's, by our DFT code, 7.4 eV apart. Aligned by the mean electrostatic potential, HSE06's valence-band top lies 0.57 eV below r²SCAN's, and its conduction-band bottom 0.23 eV above r²SCAN's, whose gap is 6.56 eV with the supercell's settings. Unless it is said below, a deep level stays put while those edges move, so its depth changes by that edge's shift.", "The defect's levels aren't settled, since at a charge of +3 the whole cell rearranged. Started from the same rearrangement, the perfect supercell gains nothing that matters in PBEsol, so the rearrangement is the defect's own, and reaches too far for this cell.", "The study goes on without counting those runs of the defect, so none of the numbers below is settled. That leaves no calculated state at a charge of +3, though one there may be stable. It may lie far lower, so any formation energy below may be far too high, and any charge beyond those that were calculated is a guess. As the Fermi level rises through the gap, the defect's charge goes from +1 to 0, then −1. (+1/0) lies 2.79 eV above the valence-band top and 4.57 eV below the conduction-band bottom. (0/−1) lies 4.18 eV above the valence-band top and 3.18 eV below the conduction-band bottom.", "At a charge of +1, one H atom nearby moves 1.0 Å, to lie between two empty sites, and then has 1 B at 1.19 Å, while 2 other H atoms move 0.6 to 0.9 Å. At a charge of 0, with one unpaired electron and 49% of the atoms' spin on one B, its 2 nearest B (at first 1.26 to 1.46 Å away) move by under 0.05 Å on average. At a charge of −1, its 2 nearest B (at first 1.26 to 1.46 Å away) move about 0.05 Å inwards.", "Formation energy, not settled: 1.32 eV with the Fermi level in mid-gap (−1.47 eV at the valence-band top and −1.86 eV at the conduction-band bottom), with a chemical potential, counted from the element at 0 K, of 0.00 eV for H. By these energies the crystal can't form from H₂ at 1000 K and 1 bar (−0.71 eV for H), so, of the growths that its competing phases allow, the one that needs the least of that gas is taken, whether or not it is the best. Where the energy is below zero, the defect would form until it had moved the Fermi level. These energies put the crystal 55 meV per atom above its competing phases of other formulas, so it is taken as level with them, which narrows the chemical potentials' range or fixes them.", "At a charge of −1 the defect can capture a hole from the valence-band top, which frees 4.18 eV. Its luminescence isn't settled, since its levels aren't, so these numbers are only for information. The atoms then move, by 5.5 amu^½ Å in mass-weighted distance, and give 1.24 eV to phonons, so the emission peaks at 2.94 eV. Of that relaxation, 0.43 eV is the correction for the cell's size, mostly for the ions' polarisation beyond it. The motion and its forces are only those within the cell. By the forces that set off that motion, the phonons' mean energy is 104 meV, and so the Huang–Rhys factor is 12. That makes the band 0.84 eV wide at half its height in the cold, and 0.86 eV at 300 K. The two states' parabolas cross 1.7 eV up, which is the classical barrier to capture without light. Any error in HSE06's gap passes into these energies.", "At a charge of +3 at least one starting structure didn't settle, or rearranged the whole cell, and is left out.", "These further numbers aren't settled. A state at a charge of +3 isn't counted, since the whole cell rearranged. If it is counted, then by r²SCAN's own states, at +3, +1, 0 and −1, (+3/+1) lies 1.10 eV above the valence-band top."], "on_the_method": {"known_error": "This sort of defect wasn't checked systematically, but donors' levels deeper than 0.1 eV were 0.4 eV from measured ones on average, and anion vacancies' 0.6 eV; formation energies were 0.5 eV off for Schottky and Frenkel pairs, nearly all in halides, and a like calculation of neutral oxygen vacancies was 0.8 eV off."}}, "run_times": {"this_property": ["Our DFT code, r²SCAN single point (24 atoms, 36 k-points): 6 s on 4 vCPUs (Intel Xeon).", "Our DFT code, r²SCAN single point (24 atoms, 168 k-points): 3 s on 16 vCPUs (AMD EPYC).", "Our DFT code, HSE06 single point with band energies (24 atoms, 24 k-points, bands at 7 k-points): 29 s on 16 vCPUs (AMD EPYC).", "Our DFT code, r²SCAN single point with band energies (24 atoms, 84 k-points, bands at 4 k-points): 12 s on 4 vCPUs (Intel Xeon).", "Our DFT code, r²SCAN DFPT Γ-point phonons, permittivity and Born charges with their ground state (24 atoms, 36 k-points, further k-points of its own for the field's response): 23 s on 16 vCPUs (AMD EPYC).", "pydefect, finite-size charge corrections, 14 runs: 2 to 4 s each on 4 vCPUs, summing to 39 s.", "Its runs, timed or not, include those on the perfect crystal, and any on an element, but not those behind its hull of competing phases."]}}